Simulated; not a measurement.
{"formula": "Y2Si2O7", "space_group": "P2_1/m", "property": "Seebeck coefficient against doping and temperature", "of": {"carriers": "holes"}, "method": {"name": "Boltzmann equation at a constant relaxation time, on r²SCAN's bands with spin–orbit coupling", "program": "The DFT code and BoltzTraP2 26.3.1", "known_error": "In our only tests with gaps over 1 eV in r²SCAN, on three oxides and TiCoSb, whose gaps reach 2.2 eV, it fell short of all 14 measured coefficients, typically by a third. Our checks add no k-points between the lines that a note describes, so a value can occasionally be off by several times what they show, above all where many bands cross near an edge, as in a supercell."}, "notes": ["Each mass is that of one parabolic band with as many holes and the same conductivity or Seebeck coefficient.", "The values without an axis are for grains of all orientations side by side. In so low a symmetry the axes are the conductivity's principal ones, which are found anew at each doping and temperature.", "While one sign of carrier conducts, the coefficient depends on how the relaxation time changes with energy, and not on its length. The second set of values has scattering in proportion to the density of states, which in doped crystals missed measurements by more, nearly always falling short, and sometimes had the wrong sign.", "Doping only moves the Fermi level in the static crystal's bands, which is crude at 10²¹ per cm³. Phonon drag and polarons are left out, and whether the crystal can be so doped or so heated isn't calculated.", "The remaining notes are on the crystal's structure and ground state.", "The gap in r²SCAN is typically 20 to 30% too narrow, by our tests."], "caution": "Some of these results are doubtful; see the notes after them.", "structure": {"cell": {"a": 5.061, "b": 8.052, "c": 7.369, "beta": 106.94}, "sites": [["Y", "2a", 0, 0, 0], ["Y", "2d", 0.5, 0, 0.5], ["Si", "2e", 0.0246, 0.25, 0.6057], ["Si", "2e", 0.6011, 0.25, 0.1829], ["O", "2e", 0.3154, 0.25, 0.5568], ["O", "2e", 0.758, 0.25, 0.414], ["O", "2e", 0.819, 0.25, 0.0611], ["O", "4f", 0.0361, 0.58, 0.2982], ["O", "4f", 0.4223, 0.0822, 0.1703]], "relaxed_in": "r²SCAN", "starting_structure": "a calculated one from the Materials Project"}, "values": {"net_doping_per_cm3": [1e+18, 1e+19, 1e+20, 1e+21], "seebeck_coefficient_microvolt_per_K": {"300 K": [638, 440, 252, 109], "600 K": [756, 558, 362, 179], "900 K": [812, 614, 416, 223]}, "seebeck_coefficient_with_scattering_by_density_of_states_microvolt_per_K": {"300 K": [555, 358, 167, 16], "600 K": [667, 469, 273, 93], "900 K": [734, 536, 339, 150]}, "seebeck_coefficient_by_axis_microvolt_per_K": {"best conducting": {"300 K": [656, 459, 272, 133], "600 K": [772, 574, 377, 190], "900 K": [814, 616, 418, 222]}, "second": {"300 K": [613, 416, 224, 64], "600 K": [721, 522, 327, 172], "900 K": [823, 625, 428, 244]}, "third": {"300 K": [636, 438, 250, 102], "600 K": [760, 561, 364, 156], "900 K": [791, 593, 394, 200]}}, "conductivity_over_relaxation_time_1e18_per_ohm_m_s": {"300 K": [0.0084, 0.084, 0.8, 5.7], "600 K": [0.0048, 0.048, 0.47, 4.0], "900 K": [0.0033, 0.033, 0.32, 2.9]}, "conductivity_over_relaxation_time_by_axis_1e18_per_ohm_m_s": {"best conducting": {"300 K": [0.011, 0.11, 1.1, 9.2], "600 K": [0.0077, 0.077, 0.76, 6.8], "900 K": [0.0055, 0.055, 0.54, 5.0]}, "second": {"300 K": [0.0086, 0.085, 0.79, 4.4], "600 K": [0.0037, 0.037, 0.36, 2.7], "900 K": [0.0024, 0.024, 0.24, 2.1]}, "third": {"300 K": [0.0053, 0.053, 0.5, 3.5], "600 K": [0.003, 0.03, 0.3, 2.4], "900 K": [0.002, 0.02, 0.19, 1.6]}}, "fermi_level_below_the_valence_band_top_eV": {"300 K": [-0.13, -0.07, 0.0, 0.08], "600 K": [-0.33, -0.21, -0.09, 0.04], "900 K": [-0.57, -0.39, -0.21, -0.02]}, "conductivity_mass_in_electron_masses": {"300 K": [3.3, 3.4, 3.5, 4.9], "600 K": [5.8, 5.8, 6.0, 7.1], "900 K": [8.6, 8.6, 8.7, 9.7]}, "seebeck_mass_in_electron_masses": {"300 K": [3.1, 3.1, 3.2, 4.0], "600 K": [3.8, 3.8, 3.9, 4.0], "900 K": [3.9, 3.9, 3.9, 3.9]}, "highest_power_factor_over_relaxation_time_1e10_W_per_m_K2_s": {"300 K": 7.0, "600 K": 13, "900 K": 15}, "doping_at_that_power_factor_per_cm3": {"300 K": 6e+20, "600 K": 1e+21, "900 K": 1e+21}, "seebeck_coefficient_at_that_power_factor_microvolt_per_K": {"300 K": 134, "600 K": 179, "900 K": 223}, "gap_of_these_bands_eV": 5.27}, "ground_state": {"method": "r²SCAN", "program": "dft", "energy_above_hull_meV_per_atom": 33, "magnetic_order": "none"}, "notes_on_the_results": {"notes": ["The bands have a gap of 5.27 eV, against a gap of 5.27 eV without spin–orbit coupling.", "Within 0.3 eV of their top, the valence bands have maxima at Γ (one valley), at the zone-boundary point k = (0.5, 0, −0.5) (one valley, 0.07 eV lower), at a point near k = (0.37, 0, −0.2) (2 valleys, 0.15 eV lower) and at the zone-boundary point k = (0, 0.5, 0.5) (one valley, shared by 2 bands, 0.29 eV lower). Here k is in the reciprocal axes of the conventional cell. Valleys with a barrier of under 15 meV between them count as one. Where two bands cross, the interpolation can make the crossing look like a valley.", "The sums count the calculated bands' states within 1.2 eV of the band edges, with BoltzTraP2's limit on the Fermi function's argument (fd._FD_XMAX) set to 60. For the second set, our script finds the mean squared velocity at each energy in bins of 0.005 meV, on up to eight randomly shifted k-meshes.", "BoltzTraP2 interpolated the bands from 373 k-points that symmetry leaves distinct, and misses further points near the edges by about 1 meV. The crystal's lattice planes lie up to 8.1 Å apart, so each k-point near a band edge was put on a line of 16 across the zone, at right angles to those planes. As a check, the sums were repeated with lines of half as many, and with a Fourier series that is smoother from one line to the next, each time with other random shifts. That changes the given tables of Seebeck coefficients and conductivities by 4% or less, with a coefficient's size taken as at least 86 μV/K and at most 500.", "The highest power factor is sought among the dopings of 10¹⁷ to 10²¹ per cm³ that give the coefficient the carriers' own sign, and leave the Fermi level within 0.5 eV of the gap. At 600 and 900 K it is still rising at one of those limits.", "The remaining notes are on the crystal's structure and ground state.", "The crystal lies 33 meV per atom above another structure of this formula, a measured one (COD 2013549) in space group C2/m."]}, "run_times": {"this_property": ["r²SCAN+SOC single point with band energies, 5 runs (22 atoms, 36 k-points): from 19 s (bands at 26 k-points) to 83 s (bands at 126 k-points) on 16 vCPUs, summing to 4.0 min.", "BoltzTraP2, band interpolation and Boltzmann transport, 3 runs (22 atoms, 16 bands): from 28 s (373 irreducible k-points) to 35 s (236 irreducible k-points) on 4 vCPUs (AMD EPYC), summing to 95 s.", "BoltzTraP2, band interpolation and search for valleys (22 atoms, 16 bands, 126 irreducible k-points): 3 s on 4 vCPUs (AMD EPYC).", "Together these used 71 vCPU-minutes."]}}